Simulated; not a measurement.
{"formula": "Ti5P3", "space_group": "Pnma", "property": "phonon-limited electrical resistivity", "method": {"name": "Harmonic phonons and their coupling to the electrons by linear response in PBEsol, without spin–orbit coupling, and then the Boltzmann equation, whose result our own script scales to the converged plasma energy", "program": "dft", "known_error": "In our tests on 16 compounds, which were without spin–orbit coupling, it gave 0.45 to 1.6 times the measured resistivities, and typically 0.75 times."}, "notes": ["The mesh of phonons stands for a supercell 12 Å wide. The electrons' smearing of 0.4 eV, with which the phonons were calculated, can hide a weak charge-density wave. For the sums over the Fermi surface, the phonons and their coupling were interpolated onto a much denser mesh.", "The resistivity that is given without an axis is the inverse of the conductivity's mean over directions, the mean free path is a mean too, and the plasma energy a root mean square.", "In our tests on 19 superconductors, which were without spin–orbit coupling, λ in PBEsol missed the value inferred from experiment by a factor of 1.4 on average.", "It's in PBEsol since the DFT code's linear response in r²SCAN, as we've set it up, could have outlasted the time that we give a run."], "caution": "Some of these results are doubtful; see the notes after them.", "structure": {"cell": {"a": 9.77, "b": 7.402, "c": 6.489}, "sites": [["Ti", "4c", -0.0001, 0.25, 0.0301], ["Ti", "4c", 0.2074, 0.25, 0.645], ["Ti", "4c", 0.2764, 0.25, 0.1567], ["Ti", "8d", 0.0729, 0.5451, 0.3059], ["P", "4c", 0.0137, 0.25, 0.4229], ["P", "8d", 0.1738, 0.0091, 0.9287]], "relaxed_in": "r²SCAN", "starting_structure": "a calculated one from the Materials Project"}, "values": {"resistivity_300K_microohm_cm": 190, "resistivity_by_axis_300K_microohm_cm": {"a": 230, "b": 150, "c": 190}, "resistivity_rise_300K_percent_per_K": 0.38, "resistivity_77K_microohm_cm": 23, "resistivity_of_8nm_wire_along_best_of_three_axes_300K_microohm_cm": 180, "current_weighted_mean_free_path_300K_nm": 1.6, "drude_lifetime_300K_fs": 8.0, "electronic_thermal_conductivity_by_wiedemann_franz_300K_W_per_m_K": 3.9, "plasma_energy_eV": 1.8, "plasma_energy_by_axis_eV": {"a": 1.6, "b": 2.0, "c": 1.8}, "root_mean_square_fermi_speed_1e6_m_per_s": 0.17, "states_of_both_spins_at_fermi_level_per_eV_per_atom": 0.61, "electron_phonon_coupling_lambda": 0.56, "transport_electron_phonon_coupling": 0.55, "phonon_energy_below_which_half_of_the_transport_coupling_lies_meV": 21, "phonon_energy_below_which_half_of_the_resistivity_at_77K_lies_meV": 18}, "ground_state": {"method": "r²SCAN", "program": "dft", "energy_above_hull_meV_per_atom": 22, "magnetic_order": "none"}, "notes_on_the_results": {"notes": ["The values aren't for the structure given, but for the one to which it relaxes again in PBEsol, where its volume is 2.7% smaller.", "In μΩ cm, the resistivity is 1207 times the transport coupling, λ_tr, over the square of the plasma energy in eV, times 0.92 for how fully 300 K excites the phonons, and times 1.00 for the rest: the current favours the states that scatter least, and the bands change within kT of the Fermi level. The rise with temperature and the value at 77 K are by Ziman's formula, which at 77 K lay 10 to 80% above the full Boltzmann equation in our tests.", "The mean free path is so short that a real crystal's resistivity would begin to saturate, below the value given. The wire is a square one along b, the best of three directions at right angles, whose walls scatter every electron diffusely. Wires in other directions may differ: in our two tests on cubic metals, they gave up to 7% more in NiAl, and about twice as much in ReO₃.", "The mean free path isn't scaled to the converged plasma energy, and its convergence with the mesh for the Fermi surface wasn't checked. With an eighth of the points on the mesh for the Fermi surface, the resistivity comes out within 1%, and the wire's differs by under 1%. The full mesh's density of states is within 3% of the converged one. The phonons' own mesh wasn't refined. At q = (0, 0.5, 0), q = (0, 0.5, 0.5), q = (0.5, 0, 0), q = (0.5, 0, 0.5), q = (0.5, 0.5, 0) and q = (0.5, 0.5, 0.5) in the reciprocal axes of the cell that is given, where a distortion would double the primitive cell, the phonons are merely interpolated, so an instability there could be missed.", "The remaining notes are on the crystal's structure and ground state.", "Learned potentials relaxed some other structures of this formula and put them higher, and DFT didn't calculate them, so one may still be lower."]}, "run_times": {"this_property": ["PBEsol single point (32 atoms, 24 k-points): 28 s on 4 vCPUs (Intel Xeon).", "PBEsol single point (32 atoms, 200 k-points): 19 s on 16 vCPUs (AMD EPYC).", "PBEsol relaxation (32 atoms, 90 k-points, 6 steps): 21 s on 16 vCPUs (AMD EPYC).", "PBEsol DFPT electron–phonon coupling with its ground state, Boltzmann resistivity and Eliashberg equations (32 atoms, 108 k-points, 4-point q-mesh, 2,048-point fine k- and q-mesh): 7.8 h on 60 vCPUs (Intel Xeon).", "Together these used 467 vCPU-hours."]}}